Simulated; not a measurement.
{"series": "Loss of a proton from Ta(V) with 1 × citrate, at a net charge of q", "what_changes": "the net charge q, by protons", "about": "These values are gathered from the members' own records, and the series may have further members that aren't given here. A pair of members is compared in the methods that have both. The methods disagree on it if two put it in opposite orders, each by more than any stated margin, and it's otherwise too close to tell if one is within that margin. Signs are counted likewise. A percentage is null where the mean size is within the margin. Agreement between methods doesn't show that they're right.", "quantities": [{"quantity": "pKa, with 12 outer waters", "methods_and_checks": ["Single points in def2-TZVPD and SMD water, with any CCSD(T) in a local approximation (DLPNO) and near its basis limit, on B3LYP-D4's structures and vibrations of the lowest forms that a learned potential proposed, at 25 °C. Any CCSD(T) has ωB97M-V's outer waters. All methods share their arrangements, which scatter by about 6 kJ/mol a solute, so small differences between members may be chance. Against 183 pKa values of complexes and oxoacids that were measured, or follow from measured constants, ωB97M-V's values with 12 outer waters were 1.6 powers of ten off on average (26% of their mean size), with a mean error of −0.3. The other methods' average misses were: PBE0-D3(BJ) 2.2, r²SCAN-D4 2.6, CCSD(T) 2.1 (on 81). Between like-charged cases that differ only in the ion or the ligand, the 1548 changes were off by 55% of their measured mean size, and 90% of the 1221 of a power of ten or more had the right sign. Within one oxidation state, the 563 changes were off by 80% of their measured mean size, and 85% of the 362 of a power of ten or more had the right sign. The check of ωB97M-V, whose marks were 2 powers of ten, 50% and 85%, was missed. "], "members": [{"member": "q = 0", "note": "[Ta(C₆H₆O₇)(OH)₃(H₂O)] ⇌ [Ta(C₆H₅O₇)(OH)₃]⁻ + H₂O + H⁺.", "ωB97M-V": -1.9, "PBE0-D3(BJ)": -4.0, "r²SCAN-D4": -3.4}, {"member": "q = −1", "note": "[Ta(C₆H₅O₇)(OH)₃]⁻ ⇌ [TaO(C₆H₅O₇)(OH)₂]²⁻ + H⁺.", "ωB97M-V": 6.2, "PBE0-D3(BJ)": 5.8, "r²SCAN-D4": 5.8}], "agreement": {"margin": 0.5, "all methods": {"on_each_member's_sign": {"agree": 2, "disagree": 0}, "on_each_pair's_order": {"agree": 1, "disagree": 0}}, "PBE0-D3(BJ) against ωB97M-V": {"on_each_member's_sign": {"agree": 2, "disagree": 0}, "on_each_pair's_order": {"agree": 1, "disagree": 0}, "mean_difference": -1.25, "mean_absolute_difference_as_percent_of_the_mean_size": 30.9, "mean_absolute_difference_in_changes_between_members_as_percent_of_their_mean_size": 21.0}, "r²SCAN-D4 against ωB97M-V": {"on_each_member's_sign": {"agree": 2, "disagree": 0}, "on_each_pair's_order": {"agree": 1, "disagree": 0}, "mean_difference": -0.95, "mean_absolute_difference_as_percent_of_the_mean_size": 23.5, "mean_absolute_difference_in_changes_between_members_as_percent_of_their_mean_size": 13.6}}}, {"quantity": "pKa, with no outer waters", "methods_and_checks": ["Single points in def2-TZVPD and SMD water, with any CCSD(T) in a local approximation (DLPNO) and near its basis limit, on B3LYP-D4's structures and vibrations of the lowest forms that a learned potential proposed, at 25 °C. Each species' form was chosen by ωB97M-V, allowing for outer waters, and so needn't be its lowest without them, or in another method. Against 184 pKa values of complexes and oxoacids that were measured, or follow from measured constants, ωB97M-V's values with no outer waters were 3.7 powers of ten off on average (61% of their mean size), with a mean error of −1.6. The other methods' average misses were: PBE0-D3(BJ) 3.7, r²SCAN-D4 3.6, LC-ωPBE-D3(BJ) 3.8, CCSD(T) 4.3 (on 98). Between like-charged cases that differ only in the ion or the ligand, the 1583 changes were off by 91% of their measured mean size, and 87% of the 1256 of a power of ten or more had the right sign. Within one oxidation state, the 564 changes were off by 118% of their measured mean size, and 85% of the 363 of a power of ten or more had the right sign. The check of ωB97M-V, whose marks were 2 powers of ten, 50% and 85%, was missed. "], "members": [{"member": "q = 0", "note": "[Ta(C₆H₆O₇)(OH)₃(H₂O)] ⇌ [Ta(C₆H₅O₇)(OH)₃]⁻ + H₂O + H⁺.", "ωB97M-V": -3.3, "PBE0-D3(BJ)": -1.1, "r²SCAN-D4": -1.8, "LC-ωPBE-D3(BJ)": -1.3}, {"member": "q = −1", "note": "[Ta(C₆H₅O₇)(OH)₃]⁻ ⇌ [TaO(C₆H₅O₇)(OH)₂]²⁻ + H⁺.", "ωB97M-V": 5.3, "PBE0-D3(BJ)": 8.4, "r²SCAN-D4": 7.4, "LC-ωPBE-D3(BJ)": 8.3}], "agreement": {"margin": 0.5, "all methods": {"on_each_member's_sign": {"agree": 2, "disagree": 0}, "on_each_pair's_order": {"agree": 1, "disagree": 0}}, "PBE0-D3(BJ) against ωB97M-V": {"on_each_member's_sign": {"agree": 2, "disagree": 0}, "on_each_pair's_order": {"agree": 1, "disagree": 0}, "mean_difference": 2.65, "mean_absolute_difference_as_percent_of_the_mean_size": 61.6, "mean_absolute_difference_in_changes_between_members_as_percent_of_their_mean_size": 10.5}, "r²SCAN-D4 against ωB97M-V": {"on_each_member's_sign": {"agree": 2, "disagree": 0}, "on_each_pair's_order": {"agree": 1, "disagree": 0}, "mean_difference": 1.8, "mean_absolute_difference_as_percent_of_the_mean_size": 41.9, "mean_absolute_difference_in_changes_between_members_as_percent_of_their_mean_size": 7.0}, "LC-ωPBE-D3(BJ) against ωB97M-V": {"on_each_member's_sign": {"agree": 2, "disagree": 0}, "on_each_pair's_order": {"agree": 1, "disagree": 0}, "mean_difference": 2.5, "mean_absolute_difference_as_percent_of_the_mean_size": 58.1, "mean_absolute_difference_in_changes_between_members_as_percent_of_their_mean_size": 11.6}}}]}